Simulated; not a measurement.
{"material": "amorphous Al₇₀Mg₃₀ oxynitride with 9% N", "family": "amorphous high-κ oxides", "design": {"base": "Al", "second": "Mg", "second_percent": 30, "third": null, "third_percent": 0, "fourth": null, "fourth_percent": 0, "nitrogen": 9}, "nominal_atomic_percent": {"Al": 30.54, "Mg": 13.09, "N": 5.07, "O": 51.29}, "method": "One cell of this glass, which learned potentials quenched from the melt and DFT then relaxed. One cell's values scatter about the glass's. Springs kept the hot anions from pairing. So fast a quench leaves more disorder than a real glass has, and the composition may really crystallise or unmix. VASP then calculated the cells in r²SCAN+rVV10 at one k-point, without spin. A cell counts as relaxed if no force is over 0.15 eV/Å. A learned potential proposes how the ions follow a strain or a field, and directions in which it slides are pinned. That can leave one cell's modulus a fifth too high. The moduli are Voigt's averages, an upper bound. Neighbours are counted within 1.32 times the cation's usual distance to its three nearest anions, and their means are over the cations. The mean bond length averages each kind of bond's median. The formation energy is from the elements' crystals and molecules, whose runs had their own cutoff and k-meshes, with no correction. The electrons' responses are plain r²SCAN's. The spectrum is of independent electrons on a finer mesh, with the empty bands raised by HSE06's shift. Tauc's line is fitted where α is 30,000 to 200,000 per cm, and no gap is given where it ends well below the cells' lowest transitions. The index is at 633 nm, from ε∞ in a finite field, with that spectrum's dispersion.", "check_against_measurements": {"summary": "Against measurements on dense films and bulk glasses of oxides and oxynitrides, this method's mean error, and its root-mean-square error in a change, were: density 1% low and 5% (45 cases); Young's modulus 18% low and 21% (29 cases); index 1% high and 3% (34 cases); dielectric constant κ 3% low and 37% (76 cases); Tauc gap 13% low and 23% (31 cases, and 1 with no value). Over amorphous materials of all sorts, they were 1% high and 2% for 50 bond lengths, and 1% high and 13% for 53 coordination numbers. No formation energy or thermal conductivity was compared.", "properties": {"density": {"bar": "met", "least_change_taken_as_resolved": "12%"}, "Young's modulus": {"bar": "missed, with an error in a change of 21% (23% among films), against a bar of 11% and 64% for predicting no change", "least_change_taken_as_resolved": "26%"}, "refractive index": {"bar": "missed, with an error in a change of 4.1% among films, against a bar of 3.5% and 19% for predicting no change", "least_change_taken_as_resolved": "7%"}, "dielectric constant κ": {"bar": "missed, with an error in a change of 37% (45% among films), against a bar of 15% and 90% for predicting no change", "least_change_taken_as_resolved": "57%"}, "Tauc gap": {"bar": "missed, with an error in a change of 23%, against a bar of 9% and 39% for predicting no change", "least_change_taken_as_resolved": "26%"}, "mean bond length": {"bar": "missed, with an error in a change of 2.7% among films, against a bar of 2% and 22% for predicting no change", "least_change_taken_as_resolved": "4%"}, "mean coordination number": {"bar": "missed, with an error in a change of 13% (15% among films), against a bar of 10% and 69% for predicting no change", "least_change_taken_as_resolved": "17%"}}}, "atoms_in_the_cell": {"Al": 31, "Mg": 13, "N": 5, "O": 52}, "density_g_per_cm3": 2.996, "youngs_modulus_gpa": 143.315, "mean_coordination": 4.341, "mean_bond_length_angstrom": 1.87, "formation_energy_ev_per_atom": -2.957, "bulk_modulus_gpa": 108.123, "shear_modulus_gpa": 56.022, "failures": [], "structure_from_the_learned_potential": {"cubic_cell_side_angstrom": 10.455, "positions_angstrom": {"Al": [[1.71, 8.866, 5.956], [5.968, 6.937, 4.486], [3.017, 3.169, 7.858], [1.586, 9.856, 8.941], [8.525, 4.889, 3.739], [1.999, 3.202, 2.111], [3.082, 6.665, 4.496], [0.113, 2.071, 4.72], [7.353, 2.249, 4.345], [0.371, 2.226, 7.653], [6.714, 1.56, 0.391], [4.643, 9.583, 10.039], [0.696, 8.832, 2.845], [0.453, 6.951, 8.399], [3.836, 5.897, 1.906], [8.44, 5.549, 0.324], [6.436, 5.961, 8.462], [1.909, 0.576, 1.039], [8.441, 3.839, 6.304], [6.582, 8.851, 7.298], [8.567, 10.019, 5.419], [2.661, 0.656, 3.856], [3.477, 5.589, 9.196], [0.226, 6.618, 5.249], [5.579, 10.148, 4.862], [8.171, 6.72, 6.082], [6.305, 4.042, 2.012], [8.106, 3.269, 8.811], [6.419, 7.119, 1.208], [9.201, 0.156, 1.266], [3.439, 0.4, 6.917]], "Mg": [[0.553, 4.518, 9.813], [2.256, 3.74, 5.03], [2.151, 7.864, 0.329], [4.528, 8.875, 2.453], [4.214, 2.294, 10.211], [9.66, 8.048, 0.281], [9.462, 2.928, 1.435], [0.934, 5.752, 2.583], [5.395, 4.14, 5.313], [8.918, 0.408, 8.638], [8.441, 7.821, 3.19], [6.594, 1.425, 7.239], [4.026, 7.917, 7.357]], "N": [[7.256, 5.69, 4.88], [2.766, 9.802, 10.373], [1.693, 2.238, 3.634], [9.006, 3.199, 4.407], [9.084, 2.573, 7.496]], "O": [[1.386, 3.24, 8.635], [0.203, 1.127, 1.022], [5.303, 0.599, 0.193], [6.818, 6.028, 10.152], [9.759, 6.251, 9.659], [9.957, 0.467, 5.069], [1.027, 2.666, 6.112], [0.885, 8.221, 4.451], [4.604, 5.866, 4.719], [0.531, 7.659, 6.774], [7.307, 4.554, 7.869], [8.041, 1.462, 1.552], [2.888, 4.639, 2.599], [3.907, 3.931, 9.179], [5.234, 8.335, 0.701], [2.608, 9.364, 7.584], [7.785, 10.141, 7.101], [5.269, 9.112, 8.42], [6.102, 3.177, 3.512], [8.963, 3.886, 10.19], [5.838, 8.483, 5.642], [7.317, 7.262, 7.552], [1.823, 5.912, 8.67], [6.321, 7.93, 3.045], [9.504, 9.38, 2.496], [5.559, 5.647, 1.94], [4.366, 10.426, 3.639], [7.192, 0.424, 4.524], [8.237, 7.097, 1.336], [2.361, 0.092, 5.501], [3.435, 1.491, 8.247], [5.9, 3.091, 0.645], [0.615, 4.135, 1.407], [9.519, 5.587, 6.343], [3.304, 6.301, 0.316], [1.94, 10.064, 2.585], [8.068, 4.542, 2.005], [8.58, 8.247, 5.202], [6.833, 2.863, 5.957], [8.775, 9.769, 10.263], [1.643, 5.646, 4.701], [9.745, 6.183, 3.67], [2.797, 2.081, 1.044], [3.35, 7.324, 2.854], [0.777, 7.53, 1.645], [0.432, 0.553, 8.306], [0.712, 8.386, 9.402], [3.138, 7.871, 5.692], [7.252, 1.727, 9.154], [4.732, 6.328, 8.19], [3.705, 3.6, 6.291], [5.086, 0.491, 6.334]]}}, "structure_relaxed_by_dft": {"cubic_cell_side_angstrom": 10.442, "positions_angstrom": {"Al": [[1.696, 8.862, 5.944], [5.95, 6.928, 4.47], [3.032, 3.161, 7.852], [1.58, 9.829, 8.928], [8.513, 4.878, 3.746], [1.997, 3.205, 2.11], [3.071, 6.659, 4.483], [0.125, 2.06, 4.726], [7.348, 2.235, 4.339], [0.383, 2.214, 7.656], [6.694, 1.559, 0.4], [4.63, 9.575, 10.022], [0.69, 8.833, 2.847], [0.457, 6.934, 8.393], [3.832, 5.904, 1.896], [8.433, 5.537, 0.333], [6.429, 5.954, 8.457], [1.909, 0.582, 1.03], [8.449, 3.812, 6.309], [6.57, 8.844, 7.29], [8.563, 9.997, 5.414], [2.663, 0.665, 3.846], [3.476, 5.585, 9.177], [0.22, 6.611, 5.24], [5.579, 10.124, 4.842], [8.155, 6.702, 6.086], [6.295, 4.042, 2.013], [8.08, 3.262, 8.812], [6.412, 7.113, 1.203], [9.183, 0.156, 1.255], [3.436, 0.396, 6.903]], "Mg": [[0.549, 4.496, 9.801], [2.263, 3.742, 5.033], [2.146, 7.866, 0.348], [4.522, 8.885, 2.429], [4.211, 2.285, 10.193], [9.638, 8.039, 0.271], [9.446, 2.923, 1.44], [0.929, 5.753, 2.574], [5.41, 4.141, 5.305], [8.903, 0.431, 8.611], [8.431, 7.811, 3.185], [6.54, 1.429, 7.245], [4.022, 7.909, 7.33]], "N": [[7.239, 5.685, 4.869], [2.762, 9.796, 10.355], [1.69, 2.245, 3.633], [9.004, 3.182, 4.408], [9.083, 2.559, 7.518]], "O": [[1.407, 3.215, 8.646], [0.198, 1.122, 1.004], [5.29, 0.592, 0.216], [6.81, 6.012, 10.146], [9.752, 6.23, 9.65], [9.961, 0.458, 5.084], [1.037, 2.669, 6.118], [0.877, 8.208, 4.444], [4.588, 5.856, 4.706], [0.524, 7.645, 6.77], [7.293, 4.545, 7.858], [8.026, 1.46, 1.553], [2.872, 4.653, 2.579], [3.924, 3.931, 9.167], [5.228, 8.321, 0.685], [2.602, 9.349, 7.571], [7.767, 10.132, 7.084], [5.252, 9.113, 8.401], [6.101, 3.174, 3.511], [8.945, 3.875, 10.186], [5.829, 8.463, 5.636], [7.307, 7.255, 7.553], [1.826, 5.888, 8.638], [6.314, 7.934, 3.037], [9.482, 9.376, 2.492], [5.553, 5.65, 1.944], [4.366, 10.425, 3.622], [7.195, 0.41, 4.508], [8.228, 7.092, 1.334], [2.364, 0.094, 5.487], [3.475, 1.489, 8.236], [5.888, 3.092, 0.648], [0.603, 4.129, 1.411], [9.502, 5.56, 6.326], [3.291, 6.303, 0.306], [1.93, 10.063, 2.579], [8.057, 4.539, 2.009], [8.573, 8.225, 5.202], [6.838, 2.845, 5.951], [8.758, 9.764, 10.232], [1.636, 5.636, 4.697], [9.73, 6.173, 3.664], [2.795, 2.088, 1.041], [3.35, 7.332, 2.844], [0.761, 7.532, 1.643], [0.435, 0.539, 8.293], [0.713, 8.362, 9.398], [3.124, 7.865, 5.679], [7.215, 1.726, 9.143], [4.73, 6.33, 8.178], [3.721, 3.595, 6.285], [5.079, 0.476, 6.309]]}}, "run_times": ["melt and quench on the learned potential PET-MAD-S 1.6 (with VASP's single points, to correct its pressure), 6 runs (96 to 101 atoms): 2,847 to 3,233 s each on 4 vCPUs (Intel Xeon).", "r²SCAN+rVV10 relaxation in VASP, 6 runs (96 to 101 atoms): 191 to 394 s each on 16 vCPUs (AMD EPYC, Intel Xeon).", "r²SCAN response to a field in VASP, 4 runs (96 to 101 atoms): 469 to 969 s each on 16 vCPUs (AMD EPYC).", "r²SCAN+rVV10 force constants in VASP, 4 runs (96 to 101 atoms): 350 to 807 s each on 16 vCPUs (AMD EPYC).", "r²SCAN+rVV10 elastic constants in VASP, 6 runs (96 to 101 atoms): 517 to 933 s each on 16 vCPUs (AMD EPYC, Intel Xeon).", "HSE06 levels in VASP, 4 runs (96 to 101 atoms): 77 to 147 s each on 16 vCPUs (AMD EPYC, Intel Xeon).", "r²SCAN optical spectrum in VASP, 4 runs (96 to 101 atoms): 328 to 590 s each on 16 vCPUs (AMD EPYC, Intel Xeon)."]}